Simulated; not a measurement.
{"formula": "Sr6La4Zn3Ru2O20", "space_group": "P1", "property": "relaxed structure and formation energy", "method": {"name": "r²SCAN", "program": "dft", "known_error": "On oxides and halides in our tests, it missed measured formation enthalpies by 0.07 eV per atom and volumes by 1% on average. Its competing phases and elements may have used any of our builds. Put on one zero, their energies agreed within 0.13 meV per atom in nine of ten, but about one magnetic run in fifty ended in another state."}, "notes": ["The hull is built from a list of measured and predicted phases of these elements, in the same method. Most of those were relaxed by a learned potential and then loosely by DFT, which in a few left the potential's cell as it was.", "In our tests the cohesive energies of 22 transition metals missed by 0.4 eV per atom on average, and a compound carries its elements' errors in proportion.", "A label such as Sr1 counts that element's sites, in the structure's order.", "Our list of phases has no other structure of this formula, so none was compared.", "The relaxed crystal is itself among the listed phases, one from the Materials Project.", "Its gap is called direct or indirect in the zone of the magnetic cell, which is twice as large as the crystal's primitive cell and folds its bands.", "The calculation leaves out spin–orbit coupling, which is strong on Ru, and can change or remove the moments, and with them the order and any gap.", "r²SCAN can choose the wrong magnetic order, or give one to a crystal that really has none."], "caution": "Some of these results are doubtful; see the notes after them.", "structure": {"cell": {"a": 5.551, "b": 6.896, "c": 14.157, "alpha": 85.42, "beta": 78.75, "gamma": 66.28}, "sites": [["Sr", "1a", 0, 0, 0], ["Sr", "1a", 0.0866, 0.4324, 0.3944], ["Sr", "1a", 0.4896, 0.4297, 0.5932], ["Sr", "1a", 0.6025, 0.0023, 0.7914], ["Sr", "1a", 0.7994, 0.0045, 0.3945], ["Sr", "1a", 0.8858, 0.4328, 0.8], ["La", "1a", 0.222, 0.0034, 0.5959], ["La", "1a", 0.2641, 0.4437, 0.0023], ["La", "1a", 0.4137, 0.9988, 0.1849], ["La", "1a", 0.6932, 0.4404, 0.1866], ["Zn", "1a", 0.0357, 0.7354, 0.1951], ["Zn", "1a", 0.6402, 0.724, 0.9943], ["Zn", "1a", 0.8508, 0.7067, 0.595], ["Ru", "1a", 0.245, 0.7158, 0.795], ["Ru", "1a", 0.4433, 0.7174, 0.3949], ["O", "1a", 0.022, 0.3619, 0.5877], ["O", "1a", 0.0572, 0.7109, 0.6954], ["O", "1a", 0.097, 0.0357, 0.7825], ["O", "1a", 0.1475, 0.7285, 0.4934], ["O", "1a", 0.2044, 0.3588, 0.19], ["O", "1a", 0.2496, 0.7179, 0.2959], ["O", "1a", 0.2894, 0.036, 0.3944], ["O", "1a", 0.3492, 0.7098, 0.0975], ["O", "1a", 0.3917, 0.4, 0.8066], ["O", "1a", 0.4326, 0.726, 0.8935], ["O", "1a", 0.4612, 0.0803, 0.0083], ["O", "1a", 0.5475, 0.6996, 0.6983], ["O", "1a", 0.5983, 0.4017, 0.3933], ["O", "1a", 0.6389, 0.0506, 0.5995], ["O", "1a", 0.6409, 0.7175, 0.4915], ["O", "1a", 0.7365, 0.7145, 0.2959], ["O", "1a", 0.8469, 0.0766, 0.1982], ["O", "1a", 0.8414, 0.7188, 0.0968], ["O", "1a", 0.8379, 0.3792, -0.0015], ["O", "1a", 0.9411, 0.7335, 0.891]], "relaxed_in": "r²SCAN", "before_relaxation": {"source": "a calculated one from the Materials Project", "space_group": "P1", "cell": {"a": 5.646, "b": 6.948, "c": 14.299, "alpha": 85.31, "beta": 78.67, "gamma": 66.08}, "sites": [["Sr", "1a", 0, 0, 0], ["Sr", "1a", 0.0761, 0.4351, 0.3945], ["Sr", "1a", 0.4752, 0.4344, 0.5957], ["Sr", "1a", 0.5954, 0.0059, 0.7947], ["Sr", "1a", 0.7942, 0.0079, 0.3954], ["Sr", "1a", 0.8733, 0.4359, 0.798], ["La", "1a", 0.2216, 0.0079, 0.5962], ["La", "1a", 0.2425, 0.4434, 0.0022], ["La", "1a", 0.4224, 0.9995, 0.1854], ["La", "1a", 0.661, 0.4421, 0.1856], ["Zn", "1a", 0.0303, 0.7328, 0.1954], ["Zn", "1a", 0.6291, 0.7284, 0.9947], ["Zn", "1a", 0.842, 0.7128, 0.5952], ["Ru", "1a", 0.2351, 0.7199, 0.7953], ["Ru", "1a", 0.4364, 0.7191, 0.3952], ["O", "1a", 0.0179, 0.3641, 0.5936], ["O", "1a", 0.0425, 0.723, 0.6957], ["O", "1a", 0.0788, 0.0417, 0.7876], ["O", "1a", 0.1419, 0.7253, 0.4937], ["O", "1a", 0.2389, 0.3575, 0.1894], ["O", "1a", 0.242, 0.7222, 0.2957], ["O", "1a", 0.2743, 0.0412, 0.3965], ["O", "1a", 0.3386, 0.716, 0.0972], ["O", "1a", 0.3924, 0.4006, 0.8003], ["O", "1a", 0.4281, 0.7198, 0.8937], ["O", "1a", 0.4476, 0.0825, 0.0036], ["O", "1a", 0.5316, 0.7163, 0.6976], ["O", "1a", 0.5984, 0.402, 0.3924], ["O", "1a", 0.6245, 0.0574, 0.5952], ["O", "1a", 0.6323, 0.7198, 0.4924], ["O", "1a", 0.7278, 0.7177, 0.2957], ["O", "1a", 0.8218, 0.0815, 0.1977], ["O", "1a", 0.8321, 0.7172, 0.0983], ["O", "1a", 0.8413, 0.3771, 0.0017], ["O", "1a", 0.9383, 0.725, 0.8923]]}}, "values": {"formation_energy_eV_per_atom": -2.67, "energy_above_hull_meV_per_atom": 10, "cohesive_energy_eV_per_atom": 5.54, "band_gap_eV": 0.94, "gap_is_direct": true, "least_direct_gap_eV": 0.94, "density_g_per_cm3": 6.14, "volume_Å3_per_atom": 13.9, "magnetic_order": "antiferromagnetic", "kind_of_order_is_decided_in_this_method": true, "net_moment_μB_per_formula_unit": 0.0, "dimensions_of_bonding": 3, "is_polar": true, "nearest_neighbours_Å": {"Ru–O": 1.91, "Zn–O": 1.96, "La–O": 2.27, "Sr–O": 2.4}, "neighbours": {"Sr1, Sr2, Sr3, Sr4, Sr5 and Sr6": "9 O at 2.40 to 3.05 Å", "La1, La2, La3 and La4": "9 O at 2.27 to 3.11 Å", "Zn1, Zn2 and Zn3": "6 O at 1.96 to 2.38 Å [ZnO₆ octahedron, uneven bonds, angles 84 to 97°]", "Ru1 and Ru2": "6 O at 1.91 to 2.03 Å [RuO₆ octahedron]", "O1": "1 Zn at 2.18 Å, 1 La at 2.27 Å and 4 Sr at 2.72 to 2.98 Å", "O2, O4, O10, O12, O15 and O20": "1 Ru at 1.91 to 1.92 Å, 1 Zn at 2.00 to 2.02 Å (Ru–O–Zn 174 to 178°), 3 Sr at 2.60 to 2.73 Å and 1 La at 2.63 to 2.73 Å", "O3, O9 and O13": "1 Ru at 1.99 to 2.03 Å, 4 Sr at 2.51 to 3.03 Å and 1 La at 2.60 to 2.88 Å", "O5": "4 La (1 at 2.28 and 3 at 2.66 to 2.98 Å), 1 Zn at 2.38 Å and 1 Sr at 2.88 Å", "O6 and O16": "1 Ru at 1.92 to 1.93 Å, 1 Zn at 1.99 to 2.01 Å (Ru–O–Zn 175 to 177°), 2 Sr at 2.66 to 2.70 Å and 2 La at 2.65 to 2.73 Å", "O7": "1 Ru at 2.01 Å, 3 Sr (1 at 2.50, 1 at 2.75 and 1 at 2.81 Å) and 2 La at 2.81 and 2.92 Å", "O8 and O18": "2 Zn at 1.96 to 1.99 Å (172 to 176° apart), 3 La at 2.53 to 2.60 Å and 1 Sr at 2.63 to 2.67 Å", "O11": "1 Zn at 2.26 Å, 2 La at 2.30 and 2.50 Å and 3 Sr (1 at 2.79, 1 at 2.85 and 1 at 3.05 Å)", "O14": "1 Zn at 2.18 Å, 3 Sr (1 at 2.40, 1 at 2.69 and 1 at 2.87 Å) and 2 La at 2.47 and 3.11 Å", "O17": "1 Zn at 2.16 Å, 3 La (1 at 2.31, 1 at 2.71 and 1 at 2.94 Å) and 2 Sr at 2.76 and 2.80 Å", "O19": "1 Zn at 2.18 Å, 2 Sr at 2.40 and 2.78 Å and 3 La (1 at 2.59, 1 at 2.64 and 1 at 3.02 Å)"}, "shortest_distances_of_other_pairs_Å": {"La–Zn": 3.17, "Sr–Zn": 3.18, "Sr–Ru": 3.29, "La–Ru": 3.31, "Sr–La": 3.51, "La–La": 3.53, "Sr–Sr": 3.6, "Zn–Ru": 3.91, "Zn–Zn": 3.93}, "lowest_mixture_of_other_formulas": [{"formula": "Sr3LaZnRuO8", "space_group": "Amm2", "share_of_atoms": 0.8, "formation_energy_eV_per_atom": -2.575, "structure_is_from": "the Materials Project"}, {"formula": "La2O3", "space_group": "P-3m1", "share_of_atoms": 0.143, "formation_energy_eV_per_atom": -3.683, "structure_is_from": "the Materials Project"}, {"formula": "ZnO", "space_group": "P6_3mc", "share_of_atoms": 0.057, "formation_energy_eV_per_atom": -1.636, "structure_is_from": "the Materials Project"}], "energy_above_that_mixture_meV_per_atom": 10}, "notes_on_the_results": {"notes": ["DFT reaches this structure both by itself and after a learned potential has taken the relaxation's first steps. No distortion of lower symmetry was looked for, except any that an order of spins or orbitals brings, so the crystal may be unstable against one.", "Through its 9 O, each Sr shares faces with 1 to 4 Sr, 1 to 4 La, 2 to 3 Zn and 1 to 2 Ru, edges with 1 to 3 Sr and 1 to 3 La, and corners with 3 to 6 Sr, 2 to 5 La, 0 to 1 Zn and 0 to 1 Ru. Through its 9 O, each La shares faces with 2 to 5 Sr, 0 to 3 La, 2 to 3 Zn and 1 to 2 Ru, edges with 1 to 4 Sr and 0 to 3 La, and corners with 3 to 6 Sr, 2 to 5 La and 1 Zn. Through its 6 O, Zn1 shares faces with 3 Sr and 5 La, and corners with 2 La, 2 Zn (Zn–O–Zn 172 to 176°) and 2 Ru. Through its 6 O, Zn2 shares faces with 4 Sr and 4 La, and corners with 1 Sr, 1 La, 2 Zn (Zn–O–Zn 172 to 176°) and 2 Ru. Through its 6 O, Zn3 shares faces with 6 Sr and 2 La, and corners with 1 Sr, 1 La and 4 Ru. Through its 6 O, Ru1 shares faces with 6 Sr and 2 La, and corners with 2 Sr and 4 Zn. Through its 6 O, Ru2 shares faces with 5 Sr and 3 La, and corners with 2 Sr and 4 Zn.", "The formation energy is relative to fcc Sr (ferromagnetic in r²SCAN, unlike the real metal; the moments lower that metal by about 8 meV per Sr atom), double hcp La, hcp Zn, hcp Ru and O₂ molecules.", "Without a U, the gap in r²SCAN of a compound with moments on an open d shell can be several times too narrow."]}, "run_times": {"relaxation_and_ground_state": ["The learned potential PET-MAD, first guess at the structure, which DFT may not use (35 atoms): 19 s on 4 vCPUs (AMD EPYC).", "r²SCAN single point, 29 runs: from 22 s (35 atoms, 40 k-points, light settings) to 2.1 min (70 atoms, 30 k-points, spin-polarised, light settings) on 16 vCPUs (AMD EPYC), summing to 32 min.", "r²SCAN relaxation, 3 runs (35 atoms, spin-polarised): from 32 s (24 k-points, 2 steps) to 1.7 min (40 k-points, 9 steps) on 16 vCPUs (AMD EPYC), summing to 2.9 min.", "r²SCAN single point with band energies, 2 runs (70 atoms, 48 k-points, spin-polarised): 3.5 min (bands at 37 k-points) and 7.2 min (bands at 113 k-points) on 16 vCPUs (AMD EPYC).", "Together these used 12 vCPU-hours."]}}